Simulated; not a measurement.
{"formula": "BaPbF4", "space_group": "P4/mmm", "property": "relaxed structure and formation energy", "method": {"name": "r²SCAN", "program": "dft", "known_error": "On oxides and halides in our tests, it missed measured formation enthalpies by 0.07 eV per atom and volumes by 1% on average. Its competing phases and elements may have used any of our builds. Put on one zero, their energies agreed within 0.13 meV per atom in nine of ten, but about one magnetic run in fifty ended in another state."}, "notes": ["A learned potential took the relaxation's first steps, and DFT finished it. No distortion of lower symmetry was looked for, except any that an order of spins or orbitals brings, so the crystal may be unstable against one.", "The values with spin–orbit coupling rest on a further run, with no atom moved. All the others leave it out. In our tests on four compounds of Pb, formation energies lay 0.12 eV per atom below measured enthalpies on average without the coupling, and 0.03 below with it.", "The hull is built from a list of measured and predicted phases of these elements, in the same method. Most of those were relaxed by a learned potential and then loosely by DFT, which in a few left the potential's cell as it was.", "Without spin–orbit coupling, which lowers free atoms of Tl, Pb, Bi and Po, the cohesive energy is too high.", "The formation energy is relative to bcc Ba, fcc Pb and F₂ molecules.", "Without spin–orbit coupling, the gap in r²SCAN of a halide of Tl or Pb is typically about 10% too narrow.", "With spin–orbit coupling a gap in r²SCAN is usually too narrow, so it needn't be nearer the real one than the gap without."], "values": {"formation_energy_eV_per_atom": -3.363, "energy_above_hull_meV_per_atom": 7, "cohesive_energy_eV_per_atom": 4.76, "band_gap_eV": 4.44, "gap_is_direct": false, "least_direct_gap_eV": 5.35, "density_g_per_cm3": 6.29, "volume_Å3_per_atom": 18.51, "magnetic_order": "none", "formation_energy_with_spin_orbit_eV_per_atom": -3.298, "band_gap_with_spin_orbit_eV": 4.12, "least_direct_gap_with_spin_orbit_eV": 5.04, "dimensions_of_bonding": 3, "is_polar": false, "nearest_neighbours_Å": {"Pb–F": 2.59, "Ba–F": 2.66}, "neighbours": {"Ba": "8 F at 2.66 Å [BaF₈ cube]", "Pb": "8 F at 2.59 Å [PbF₈ cube]", "F": "2 Pb at 2.59 Å and 2 Ba at 2.66 Å"}, "lowest_mixture_of_other_formulas": [{"formula": "BaF2", "space_group": "Fm-3m", "share_of_atoms": 0.5, "formation_energy_eV_per_atom": -4.183, "structure_is_from": "the Materials Project"}, {"formula": "PbF2", "space_group": "Fm-3m", "share_of_atoms": 0.5, "formation_energy_eV_per_atom": -2.557, "structure_is_from": "the Materials Project"}], "energy_above_that_mixture_meV_per_atom": 7}, "structure": {"cell": {"a": 4.283, "c": 6.056}, "sites": [["Ba", "1a", 0, 0, 0], ["Pb", "1d", 0.5, 0.5, 0.5], ["F", "4i", 0, 0.5, 0.2601]], "relaxed_in": "r²SCAN", "before_relaxation": {"source": "a calculated one, made by putting other elements into a structure from the Materials Project or the Crystallography Open Database and relaxing it with the learned potential PET-OMat", "space_group": "P4/mmm", "cell": {"a": 4.344, "c": 6.134}, "sites": [["Ba", "1a", 0, 0, 0], ["Pb", "1d", 0.5, 0.5, 0.5], ["F", "4i", 0, 0.5, 0.26]]}}, "notes_on_the_results": {"notes": ["Through its 8 F, Ba shares edges with 4 Ba and 8 Pb. Through its 8 F, Pb shares edges with 8 Ba and 4 Pb.", "Another structure of this formula, one from Alexandria in space group R-3m, lies 1 meV per atom below the crystal, which counts as a tie, and has nearly the same volume.", "No moments survive from a start with parallel spins.", "The band gap is indirect, from A to Z. The least direct gap lies at Z."]}, "run_times": {"relaxation_and_ground_state": ["r²SCAN single point, 2 runs (6 atoms): 5 s (64 k-points) and 12 s (96 k-points, spin-polarised) on 4 vCPUs (Intel Xeon).", "r²SCAN relaxation, 2 runs (6 atoms): 6 s (96 k-points, 5 steps) and 10 s (360 k-points, 2 steps) on 4 vCPUs.", "r²SCAN single point with band energies, 3 runs (6 atoms, 96 k-points): from 4 s (bands at 79 k-points) to 14 s (bands at 19 k-points) on 4 vCPUs, summing to 24 s.", "r²SCAN+SOC single point with band energies, 2 runs (6 atoms, 64 k-points): 9 s (bands at 12 k-points) and 11 s (with a search for the band edges over many further k-points) on 4 vCPUs (Intel Xeon).", "Together these used 5.1 vCPU-minutes."]}}